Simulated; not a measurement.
{"formula": "Ce2O(AsO4)2", "space_group": "Cmce", "property": "electric field gradients and quadrupole couplings", "method": {"name": "r²SCAN", "program": "dft", "known_error": "In our tests on 74 crystals, 83 quadrupole couplings of various elements lay typically 10% from the measured ones, and within 25% four times in five, though small ones can be far off."}, "notes": ["The gradients are for atoms at rest. Vzz is the tensor's principal value of largest size. A coupling is the size of eQVzz/h, for the isotope's tabulated quadrupole moment Q (Stone, IAEA, INDC(NDS)-0833, 2021). A site's number counts its element's sites in the structure's order.", "Spin–orbit coupling is left out, which can move the gradients at and beside Ce. In our tests it moved some heavy elements' by next to nothing, and Bi's in Bi₂Se₃ by over half.", "The remaining notes are on the crystal's structure and ground state.", "The gap in r²SCAN is typically 20 to 30% too narrow, by our tests."], "values": {"sites": {"Ce": {"Vzz_1e21_V_per_m2": -10.7, "asymmetry": 0.25}, "As": {"Vzz_1e21_V_per_m2": 4.5, "asymmetry": 0.42, "Vzz_axis": "along a", "isotope": "75As", "quadrupole_coupling_size_MHz": 33.9, "highest_NQR_line_MHz": 17.4}, "O1": {"Vzz_1e21_V_per_m2": 2.29, "asymmetry": 0.16, "isotope": "17O", "quadrupole_coupling_size_MHz": 1.42, "highest_NQR_line_MHz": 0.423}, "O2": {"Vzz_1e21_V_per_m2": 13.2, "asymmetry": 0.08, "isotope": "17O", "quadrupole_coupling_size_MHz": 8.18, "highest_NQR_line_MHz": 2.45}, "O3": {"Vzz_1e21_V_per_m2": 13.1, "asymmetry": 0.13, "isotope": "17O", "quadrupole_coupling_size_MHz": 8.11, "highest_NQR_line_MHz": 2.42}, "O4": {"Vzz_1e21_V_per_m2": 11.8, "asymmetry": 0.23, "isotope": "17O", "quadrupole_coupling_size_MHz": 7.3, "highest_NQR_line_MHz": 2.17}}}, "structure": {"cell": {"a": 7.223, "b": 9.342, "c": 12.988}, "sites": [["Ce", "8f", 0, 0.2025, 0.0653], ["As", "8f", 0, 0.1025, 0.3551], ["O", "4a", 0, 0, 0], ["O", "8f", 0, 0.0732, 0.6199], ["O", "8f", 0, 0.1284, 0.2284], ["O", "16g", 0.1768, 0.1871, 0.4166]], "relaxed_in": "r²SCAN", "starting_structure": "a guess, made by putting other elements into another crystal's structure, and relaxing or resizing it with learned potentials"}, "ground_state": {"method": "r²SCAN", "program": "dft", "energy_above_hull_meV_per_atom": 0, "magnetic_order": "none"}, "notes_on_the_results": {"notes": ["By Löwdin's projections, As's p orbital along the axis of Vzz holds 0.65 electrons, and the two across it 0.65 each on average. These counts move charge from anions to cations, so they compare only between sites with like neighbours, and to about 0.03 electron. In our tests an imbalance of under 0.2 electron followed the gradient poorly."]}, "run_times": {"this_property": ["r²SCAN single point with electric field gradients (26 atoms, 100 k-points): 53 s on 16 vCPUs (Intel Xeon).", "r²SCAN single point (26 atoms, 100 k-points): 57 s on 16 vCPUs (Intel Xeon).", "Together these used 29 vCPU-minutes."]}}